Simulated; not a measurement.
{"formula": "Rb2CoCl4", "space_group": "Pnma", "property": "band gap", "method": {"name": "HSE06, without phonons or spin–orbit coupling", "program": "dft", "known_error": "In our tests on 44 magnetic insulators of 3d metals, HSE06 missed the measured gap, mostly an edge of absorption, by 0.7 eV on average, and was usually too wide."}, "notes": ["The least direct gap is taken within one spin.", "Excitations within a partly filled d shell can absorb light far below this gap.", "Coordinates of k are in the reciprocal axes of the conventional cell.", "The remaining notes are on the crystal's structure and ground state.", "r²SCAN+U+rVV10 can choose the wrong magnetic order, or give one to a crystal that really has none."], "caution": "The crystal's structure or ground state is in some doubt; see the notes after the results.", "values": {"band_gap_eV": 4.54, "gap_type": "indirect", "valence_top_at": "zone-boundary point k = (0, 0.5, 0)", "conduction_bottom_at": "Γ", "least_direct_gap_eV": 4.59, "least_direct_gap_at": "Γ", "sizes_of_the_largest_moments_within_atomic_spheres_μB": {"Co": 2.58}}, "structure": {"cell": {"a": 9.251, "b": 7.089, "c": 12.514}, "sites": [["Rb", "4c", 0.0189, 0.25, 0.1742], ["Rb", "4c", 0.3724, 0.25, 0.9129], ["Co", "4c", 0.2746, 0.25, 0.5754], ["Cl", "4c", 0.0184, 0.25, 0.9086], ["Cl", "4c", 0.1839, 0.25, 0.4068], ["Cl", "8d", 0.1767, 0.5064, 0.6538]], "relaxed_in": "r²SCAN+U+rVV10 (U = 2.3 eV on Co)", "starting_structure": "a calculated one from the Materials Project"}, "ground_state": {"method": "r²SCAN+U+rVV10", "program": "dft", "energy_above_hull_meV_per_atom": 1, "band_gap_eV": 3.54, "magnetic_order": "ferrimagnetic", "kind_of_order_is_decided_in_this_method": false}, "notes_on_the_results": {"notes": ["Both edges belong to the minority spin.", "The remaining notes are on the crystal's structure and ground state.", "The crystal's relaxation began in space group Pna2_1 with 28 atoms in the primitive cell, and ended within 0.03 Å of the higher symmetry of space group Pnma.", "The magnetic order is undecided, since the lowest states are too close to rank with confidence.", "The gap depends on the order: in r²SCAN+U+rVV10 and on the same k-points, another state, with opposed spins and no net moment, has a gap that is 0.07 eV wider."]}, "run_times": {"this_property": ["HSE06 single point with band energies (28 atoms, 8 k-points, bands at 5 k-points, spin-polarised): 91 s on 32 vCPUs (AMD EPYC)."]}}